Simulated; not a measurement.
{"fragment": "Rh(cyclo[CH2CHCHCHCHCH])(MeCp)", "formula": "RhC12H14", "abbreviations": {"MeCp": "methylcyclopentadienyl, C6H7"}, "face": "Rh(211)", "about": "Part of a network of reactions for the thermal atomic layer deposition of Rh on itself. The slab was cut from the crystal at rev-vdW-DF2's lattice (a = 3.811 Å), and is 8.4 Å thick, with its lowest 50% of atoms held. It has (111) terraces three atoms wide, between (100) steps. In rev-vdW-DF2's tests of this slab with Cl, CO and an adatom, a finer k-mesh than the energies' moved an energy of adsorption by up to 0.02 eV (1.3%), a wider cell (where the site was the same) by 0.006 eV (0.4%), and more held layers by 0.03 eV (1.7%), where the percentages are of those energies' mean size. The clean slab has no moment in rev-vdW-DF2, but r²SCAN+rVV10 has a magnetic state that is 2 meV an atom lower, which isn't used.", "method": "Plane-wave PAW DFT. rev-vdW-DF2 made the structures and vibrations, from starts that learned potentials proposed, and r²SCAN+rVV10, optB88-vdW and RPBE are single points on those structures. optB88-vdW is close kin to rev-vdW-DF2, so their agreement shows little, and RPBE has no dispersion, so it binds large fragments too weakly. A star marks what is adsorbed. Each fragment is alone in its cell on a clean face, where a film that grows is crowded and rough. Energies are electronic, with no zero-point energy unless they say so. The slab is Rh120, with its lowest 60 atoms held, in a cell of 1.78 nm² by 25 Å, with a dipole correction. Its k-mesh is 2×2 shifted for structures and 2×2 shifted for energies, which are extrapolated from a Gaussian smearing of 0.2 eV. Each energy had a search for lower electronic states. rev-vdW-DF2's also tested for a magnet, and the other methods have spin only where it found one. Free molecules and solids were relaxed in rev-vdW-DF2 too, in cells and meshes of their own, and each method has one cutoff for them and the slab. Atoms count as bonded within 1.22 times the sum of their covalent radii plus 0.1 Å, and hollows of different stacking aren't told apart. Wavenumbers are with the slab held still, so by the reduced mass the stretch of a bond to one of its atoms is too low, by up to about half where that atom is much the lighter.", "search": "The learned potential PET-MAD relaxed 112 starts, which were made by docking it at random sites. It then tried 96 changes to the lowest. Another learned potential relaxed 144 more starts. DFT relaxed 5 of the proposed structures.", "known_errors": ["Against 9 binding energies of H, O and small molecules on Ru, Rh and Ir, derived from measurements, the mean absolute error was 0.33 eV (29% of the mean size) in rev-vdW-DF2, 0.49 (43%) in r²SCAN+rVV10, 0.33 (29%) in optB88-vdW and 0.29 (25%) in RPBE. In rev-vdW-DF2, all of them were too strong. RPBE's error is mostly that of NH₃ and two alkanes, which it binds too weakly or not at all. In rev-vdW-DF2, 7 differences between them of over 0.2 eV (0.61 on average) were 25% off, and 100% had the right sign. So rev-vdW-DF2 missed our pass mark (0.2 eV and 25%, with differences under 50% off and 85% right in sign). Trends between faces are barely tested. No measured case had a halogen, a precursor or a large ligand, or was on Mo or a compound.", "In all 26 whole reactions that were checked against tabulated enthalpies (of metal halides, carbonyls and RuO₄), all four methods put the way from the gaseous precursor to the film too far uphill, by a mean 1.6 to 1.9 eV a molecule (47% to 57% of the mean size). Their spread doesn't show this error, and how it's shared among the steps is unknown.", "A random 75 early fragments were searched again, about three times as hard and from another seed. In rev-vdW-DF2 that found a state over 0.1 eV lower (3% of a mean formation energy) in 6 of them, by at most 0.8 eV. The larger ones among them had had about 50 to 65 starts on PET-MAD, where later ones have 112."], "first_starts_that_became_something_else_on_PET-MAD": {"Rh(cyclo[C(CH3)CHCCHCH])(cyclo[CH2CHCHCHCHCH])* + H*": 2, "Rh(cyclo[C(CH3)CHCCHCH])(cyclo[CCHCH2CHCHCH])* + 2 H*": 1, "Rh(cyclo[CCH2CHCHCHCH])(MeCp)* + H*": 1, "Rh(cyclo[CCHCH2CHCHCH])(MeCp)* + H*": 1, "others": 2}, "formation_energy_eV": {"reaction": "Rh(solid) + 12 CH4(g) → Rh(cyclo[CH2CHCHCHCHCH])(MeCp)* + 17 H2(g)", "rev-vdW-DF2": 8.39, "r²SCAN+rVV10": 9.35, "optB88-vdW": 8.5, "RPBE": 12.85, "range": "4.46 eV, 46% of their mean size (0.96 eV without RPBE)", "signs": "agree"}, "in_rev-vdW-DF2": {"bonded": "Rh to 5 Rh; C to 1 Rh (×9)", "bonds_to_the_slab_Å": {"Rh1–Rh(s)": [2.57, 2.59, 2.62, 2.62, 2.65], "C6–Rh(s)": [2.2], "C7–Rh(s)": [2.22], "C11–Rh(s)": [2.22], "C13–Rh(s)": [2.19], "C15–Rh(s)": [2.18], "C17–Rh(s)": [2.14], "C19–Rh(s)": [2.17], "C24–Rh(s)": [2.14], "C26–Rh(s)": [2.2]}, "own_bonds_Å": {"C2–C6": 1.5, "C6–C7": 1.44, "Rh1–C9": 2.1, "C7–C9": 1.47, "C9–C11": 1.47, "C6–C13": 1.49, "C11–C13": 1.43, "C15–C17": 1.43, "C17–C19": 1.49, "C19–C21": 1.53, "C21–C24": 1.51, "C15–C26": 1.45, "C24–C26": 1.43}, "bader_charge_e": -0.24, "bader_charges_e": {"Rh1": 0.16, "C2": 0.02, "C6": -0.06, "C7": -0.1, "C9": -0.11, "C11": -0.09, "C13": -0.1, "C15": -0.08, "C17": -0.09, "C19": -0.11, "C21": 0.05, "C24": -0.08, "C26": -0.08}, "work_function_eV": {"clean": 5.14, "with_it": 4.22}, "d_band_centre_of_the_bonded_atoms_when_clean_eV": -1.72, "largest_move_of_a_slab_atom_Å": 0.26, "wavenumbers_cm-1": "79 94 99 107 116 136 141 154 170 198 204 267 297 317 322 343 353 378 395 461 528 545 567 573 600 629 751 756 767 772 782 802 821 824 845 859 879 886 912 932 936 947 971 981 1005 1011 1023 1059 1099 1125 1148 1151 1197 1219 1268 1273 1278 1314 1332 1351 1356 1389 1391 1399 1419 1425 1431 2688 2812 2890 2928 2947 2995 3020 3032 3040 3059 3071 3078 3091 3105", "poses_and_their_eV_above_it_on_the_structures_mesh": [["Rh to 5 Rh; C to 1 Rh (×9)", 0.0], ["Rh to 5 Rh; C to 1 Rh (×7)", 0.49], ["Rh to 5 Rh; C to 1 Rh (×7); C to 2 Rh", 0.83]], "structure_Å": "Rh1 0.00 0.00 0.78; C2 -4.70 0.56 2.34; H3 -4.78 1.65 2.25; H4 -4.94 0.27 3.38; H5 -5.45 0.10 1.68; C6 -3.31 0.08 2.00; C7 -2.10 0.77 2.36; H8 -2.08 1.78 2.77; C9 -1.03 -0.21 2.59; H10 -0.28 -0.05 3.36; C11 -1.62 -1.54 2.36; H12 -1.20 -2.46 2.76; C13 -2.99 -1.37 1.97; H14 -3.77 -2.13 2.11; C15 4.91 0.22 2.10; H16 5.79 -0.28 2.52; C17 3.70 -0.51 1.92; H18 3.63 -1.54 2.26; C19 2.43 0.23 1.69; H20 1.59 -0.43 2.03; C21 2.39 1.59 2.39; H22 1.51 2.18 2.08; H23 2.30 1.42 3.49; C24 3.66 2.37 2.13; H25 3.67 3.41 2.49; C26 4.90 1.67 2.06; H27 5.84 2.20 2.24; Rh(s) -0.12 1.35 -1.40; Rh(s) 0.42 -1.35 -1.39; Rh(s) 2.27 0.44 -0.46; Rh(s) -2.39 0.89 0.17; Rh(s) -1.84 -1.81 0.17; Rh(s) 4.71 -0.46 0.04; Rh(s) 4.19 2.25 0.06"}, "notes_on_the_results": {"doubts": ["It is 0.49 eV higher in rev-vdW-DF2 in the lowest pose found with no bond past the usual limit.", "It has a ring that lies on the slab, and holds its Rh by only one carbon, so it's well on the way to splitting."]}, "run_times": ["a search for a fragment's poses with the learned potential PET-MAD (147 atoms): 1,843 s on 16 vCPUs (AMD EPYC).", "relaxations with a learned potential, and not DFT (147 atoms): 42 s on one shared H100.", "rev-vdW-DF2 relaxation of a slab, 6 runs (120 to 147 atoms): 124 to 2,269 s each on 16 vCPUs (AMD EPYC, Intel Xeon).", "rev-vdW-DF2 single point on a slab, with a search for lower electronic states, 3 runs (120 to 147 atoms): 351 to 836 s each on 16 vCPUs (Intel Xeon).", "r²SCAN+rVV10 single point on a slab, with a search for lower electronic states, 2 runs (120 to 147 atoms): 295 to 573 s each on 16 vCPUs (AMD EPYC, Intel Xeon).", "optB88-vdW single point on a slab, with a search for lower electronic states, 2 runs (120 to 147 atoms): 85 to 115 s each on 16 vCPUs (AMD EPYC).", "RPBE single point on a slab, with a search for lower electronic states, 2 runs (120 to 147 atoms): 117 to 174 s each on 16 vCPUs (AMD EPYC, Intel Xeon).", "rev-vdW-DF2 force constants of an adsorbate by finite differences in the DFT code, 5 runs (147 atoms): 1,450 to 4,248 s each on 16 vCPUs (AMD EPYC, Intel Xeon)."]}